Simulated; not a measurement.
{"formula": "BaAg2TiS4", "space_group": "I222", "property": "piezoelectric response", "method": {"name": "r²SCAN, from the Berry phases and stresses of strained cells, the Born charges and the vibrations at Γ, at 0 K", "program": "dft", "known_error": "In our tests of r²SCAN on three crystals like wurtzite, d₃₃ was 2 to 20% from the measured one, and a soft crystal's coefficients, or those whose electrons' and atoms' parts largely cancel, can be much further off."}, "notes": ["The coefficients are the independent ones of one domain, in Voigt's notation, with x along a and y in the plane of a and b. e is for a held strain, and d for a free crystal. Both change sign in the inverted crystal.", "The remaining notes are on the crystal's structure and ground state.", "r²SCAN puts Cu's and Ag's filled d levels too high, so such a compound's gap is typically 0.6 to 1.1 eV too narrow, and can close."], "caution": "Some of these results are doubtful; see the notes after them.", "values": {"largest_longitudinal_e_C_per_m2": 0.01, "largest_longitudinal_d_pC_per_N": 1.3, "largest_shear_d_pC_per_N": 22.4, "size_of_hydrostatic_d_pC_per_N": 0.0, "largest_longitudinal_g_mV_m_per_N": 10.0, "largest_thickness_coupling_k2_percent": 0.0, "largest_shear_thickness_coupling_k2_percent": 0.8, "largest_clamped_film_e31f_C_per_m2": 0.22, "largest_harvesting_figure_GPa": 0.31, "e_C_per_m2": {"e14": -0.12, "e25": 0.22, "e36": -0.13}, "d_pC_per_N": {"d14": -8.5, "d25": 22.4, "d36": -6.8}, "elastic_constants_GPa": {"C11": 79.6, "C12": 37.2, "C13": 31.4, "C22": 51.5, "C23": 25.3, "C33": 60.6, "C44": 14.1, "C55": 10.0, "C66": 19.3}}, "structure": {"cell": {"a": 6.551, "b": 7.21, "c": 8.194}, "sites": [["Ag", "4i", 0, 0, 0.3199], ["Ba", "2b", 0.5, 0, 0], ["Ti", "2d", 0, 0.5, 0], ["S", "8k", 0.1892, 0.3102, 0.837]], "relaxed_in": "r²SCAN", "starting_structure": "a calculated one from the Alexandria database"}, "ground_state": {"method": "r²SCAN", "program": "dft", "energy_above_hull_meV_per_atom": 2, "magnetic_order": "none"}, "notes_on_the_results": {"notes": ["The longitudinal e is largest in size along (x, y, z) = (0.58, 0.58, 0.58), at −0.01 C/m². Of that, −0.59 comes from the electrons with the atoms held, and +0.58 from the atoms' shifts.", "A plate's most nearly longitudinal thickness vibration has a coupling k² of under 0.1%, however the plate is cut. A shear thickness vibration's k² is up to 0.8%, with the normal along (x, y, z) = (0.69, 0.00, 0.72). Its motion is along (x, y, z) = (0.00, 1.00, 0.00), with an e of 0.13 C/m² in size and a stiffness at zero field of 16.6 GPa. The static permittivity along that normal is 13.6.", "In a film that its substrate holds in the plane, the transverse coefficient e₃₁,f, which is the charge on its faces for a stretch in the plane, is up to 0.22 C/m² in size, with the film's normal along b. With that normal, e₃₁,f is −0.22 C/m² for a stretch along (x, y, z) = (0.71, 0.00, −0.71), against +0.22 for one across that. Of the −0.22, +0.48 comes from the electrons with the atoms held, and −0.70 from the atoms' shifts. The harvesting figure e₃₁,f²/ε is up to 0.31 GPa, with the normal along (x, y, z) = (0.16, 0.97, 0.20), where the film's relative permittivity is 17.9.", "In size, the largest longitudinal d is 1.3 pC/N, along (x, y, z) = (0.58, 0.58, 0.58). The largest voltage coefficient g of a plate with electrodes on its faces, which is d over the free crystal's permittivity, both along its normal, is 10.0 mV m/N, along (x, y, z) = (0.61, 0.54, 0.58). The largest shear coefficient of any cut is 22.4 pC/N in size, with the field along b, and the shear in the plane normal to the field. The crystal isn't polar, so an equal pressure on all sides gives no polarisation.", "The electrons' and the atoms' parts largely cancel, so e and the figures that follow from it are rough."]}, "run_times": {"this_property": ["r²SCAN DFPT Γ-point phonons, permittivity and Born charges with their ground state (8 atoms, 6×6×6 k-mesh, further k-points of its own for the field's response): 95 s on 16 vCPUs (AMD EPYC).", "r²SCAN single point with Berry-phase polarisation, 7 runs (8 atoms, 7×7×7 k-mesh): 29 to 46 s each on 4 vCPUs (AMD EPYC), summing to 4.8 min.", "Together these used 45 vCPU-minutes."]}}